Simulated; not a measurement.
{"material": "Pm-3m Ni₃Ge(111) on P6₃/mmc C(0001)", "family": "joints between two conductors", "design": {"substrate": "C P6_3/mmc", "film": "Ni3Ge", "fit": 1}, "method": "One abrupt interface between two stoichiometric slabs in vacuum, at 0 K, with the film strained to the substrate. Indices are on the axes of each space group's standard setting. Each crystal was relaxed beforehand in r²SCAN+rVV10 in VASP. The learned potential PET-MAD ranked its faces and endings, and with D3 chose the arrangement, and but for magnetic metals and some other magnets set the film's thinning and inner displacements and each slab's far face, which DFT holds as they are. r²SCAN+rVV10 in our DFT code (PAW, 480 eV, dipole correction) relaxed up to 6 Å on each side of the interface, and the same atoms of each slab alone, for up to three pairs of endings. The values are those of the pair with the highest work of separation less the cost of its two cuts, which is the potential's less what the bare slabs gain in DFT.", "check_against_measurements": {"summary": "The works were compared with published values for 30 pairs. The 6 pairs of solid elements, whose values rest on estimated surface energies, were 0.27 J/m² off (root mean square), but the 24 of a metal on a carbide, nitride or boride, mostly measured as liquid drops and then raised by 28% (the median by which the solid metals' calculated surface energies exceed their liquids' measured surface tensions), were 1.3 J/m² too high on average, and their differences hardly beat predicting none (1.15 against 1.26 J/m²). The work functions of 41 faces, nearly all of elements, were 0.31 eV off, and 0.11 eV too low on average. Works between other compounds, and the distance, are unchecked. About a fifth of the library was added after this comparison: most of its magnets, ordered alloys and semimetals, every crystal of over 24 atoms, and those with Pr, Nd or a noble gas.", "properties": {"work of separation": {"bar": "missed, with an error in a change of 1.18 J/m², against a bar of 0.45 and 1.44 for predicting no change", "least_change_taken_as_resolved": "1.45 J/m²"}, "contact potential": {"bar": "missed, with an error in a change of 0.41 eV, against a bar of 0.30 and 0.82 for predicting no change", "least_change_taken_as_resolved": "0.45 eV"}}}, "warnings": ["Nothing tests how far the two crystals would react in time, or whether this interface could be grown. Other faces, endings or oxygen contents can give very different values."], "caution": "Some of these results are doubtful; see the notes after them.", "substrate": {"formula": "C", "space_group": "P6_3/mmc", "lattice_lengths_A": [2.456, 2.456, 6.64], "face": "(0001)", "cells_in_the_ending": 1, "outer_planes_before_relaxing": "C₂, C₂ at 3.3 Å", "bare_work_function_eV": 4.3}, "film": {"formula": "Ni3Ge", "space_group": "Pm-3m", "lattice_lengths_A": [3.523, 3.523, 3.523], "face": "(111)", "cells_in_the_ending": 1, "outer_planes_before_relaxing": "Ni₃Ge, Ni₃Ge at 2.0 Å", "on_the_relaxed_bare_face": "each element's outermost atom lies at a depth of 0.0 Å for Ge and 0.1 Å for Ni", "note": "The lattice lengths are the unstrained crystal's, and the bare levels the strained film's.", "bare_work_function_eV": 5.1}, "fit": "1 cell of Ni₃Ge(111) on 4 of C(0001), with [1-10] along [11-20], in 20.9 Å² and 56 atoms; the film is strained by −1.4% and −1.4% in the plane and +1.2% along its normal", "values": {"work_of_separation_J_per_m2": 0.48, "shortest_distance_across_A": 3.31, "contact_potential_eV": 0.79}, "standard_errors": {"contact_potential_eV": 0.08}, "definitions": {"work_of_separation_J_per_m2": "The energy to part the interface into two relaxed slabs, with the film still strained.", "shortest_distance_across_A": "The shortest distance between an atom of the substrate and one of the film.", "contact_potential_eV": "The film's work function less the substrate's, on the bare faces that join.", "standard_errors": "Rough allowances for tied endings, a field in a slab, charge in r²SCAN's bands or a semimetal's gap on the k-mesh. They aren't statistical, and leave out the method's own error."}, "search": ["the learned potential PET-MAD, with D3's dispersion, relaxed 32 placings, and has a work of separation of 0.34 J/m² for this one", "C ends, before relaxing and in one cell of its face, in C₂, C₂ at 3.3 Å", "Ni₃Ge ends, before relaxing and in one cell of its face, in Ni₃Ge, Ni₃Ge at 2.0 Å"], "other_endings": [], "bonding": "shortest distance across 3.31 Å (Ge–C, the film's atom first); contacts within 1.17 times their covalent radii and 0.7 Å of both atoms' shortest: none", "structure": {"cell_A": [[4.912, 0.0, 0.0], [-2.456, 4.254, 0.0], [0.0, 0.0, 38.4]], "symbols": "C C C C C C C C C C C C C C C C C C C C C C C C C C C C C C C C Ni Ni Ni Ge Ni Ni Ni Ge Ni Ni Ni Ge Ni Ni Ni Ge Ni Ni Ni Ge Ni Ni Ni Ge", "substrate_atoms": 32, "positions_from_the_learned_potential_A": [[2.44, 4.25, 7.2], [-0.02, 1.41, 7.2], [2.45, 4.25, 10.7], [1.22, 0.71, 10.7], [0.03, 0.01, 14.18], [0.03, 1.43, 14.18], [0.06, 0.01, 17.62], [1.28, 0.72, 17.62], [3.66, 2.12, 7.2], [-1.25, 3.54, 7.2], [3.68, 2.12, 10.7], [-0.01, 2.83, 10.7], [-1.19, 2.14, 14.18], [-1.19, 3.56, 14.18], [-1.17, 2.14, 17.63], [0.06, 2.85, 17.63], [-0.02, 4.25, 7.2], [2.44, 1.41, 7.2], [-0.01, 4.25, 10.7], [3.68, 0.71, 10.7], [2.49, 0.01, 14.18], [2.49, 1.43, 14.18], [2.51, 0.01, 17.63], [3.74, 0.72, 17.62], [1.21, 2.12, 7.2], [1.21, 3.54, 7.2], [1.22, 2.12, 10.7], [2.45, 2.83, 10.7], [1.26, 2.14, 14.18], [1.26, 3.56, 14.18], [1.28, 2.14, 17.63], [2.51, 2.85, 17.62], [1.33, 3.57, 31.07], [-1.13, 3.57, 31.07], [0.1, 1.45, 31.08], [2.55, 1.44, 31.2], [1.33, 0.74, 29.07], [3.77, 0.74, 29.07], [2.56, 2.85, 29.06], [0.1, 2.86, 29.08], [-1.13, 2.15, 27.03], [1.33, 2.15, 27.03], [2.55, 0.02, 27.03], [0.1, 0.02, 27.02], [1.33, 3.57, 24.98], [-1.13, 3.57, 24.98], [0.1, 1.44, 24.98], [2.55, 1.44, 24.99], [1.32, 0.73, 22.94], [3.78, 0.73, 22.94], [2.55, 2.86, 22.94], [0.1, 2.86, 22.94], [-1.12, 2.15, 20.92], [1.33, 2.15, 20.91], [2.56, 0.02, 20.92], [0.1, 0.02, 20.85]], "relaxed_positions_A": [[2.44, 4.25, 7.2], [-0.02, 1.41, 7.2], [2.45, 4.25, 10.7], [1.22, 0.71, 10.7], [0.03, 0.02, 14.14], [0.02, 1.44, 14.14], [0.06, 0.01, 17.53], [1.29, 0.72, 17.53], [3.66, 2.12, 7.2], [-1.25, 3.54, 7.2], [3.68, 2.12, 10.7], [-0.01, 2.83, 10.7], [-1.2, 2.14, 14.14], [-1.2, 3.56, 14.14], [-1.17, 2.14, 17.53], [0.06, 2.85, 17.53], [-0.02, 4.25, 7.2], [2.44, 1.41, 7.2], [-0.01, 4.25, 10.7], [3.68, 0.71, 10.7], [2.48, 0.02, 14.14], [2.48, 1.44, 14.14], [2.52, 0.01, 17.53], [3.75, 0.72, 17.53], [1.21, 2.12, 7.2], [1.21, 3.54, 7.2], [1.22, 2.12, 10.7], [2.45, 2.83, 10.7], [1.25, 2.14, 14.14], [1.25, 3.56, 14.14], [1.29, 2.14, 17.53], [2.52, 2.85, 17.53], [1.33, 3.56, 31.12], [-1.12, 3.56, 31.12], [0.1, 1.44, 31.12], [2.56, 1.44, 31.24], [1.34, 0.73, 29.11], [3.78, 0.73, 29.11], [2.56, 2.85, 29.11], [0.11, 2.85, 29.12], [-1.12, 2.14, 27.07], [1.33, 2.15, 27.07], [2.56, 0.02, 27.07], [0.1, 0.02, 27.06], [1.32, 3.57, 25.01], [-1.13, 3.57, 25.01], [0.1, 1.44, 25.01], [2.56, 1.44, 25.02], [1.33, 0.73, 22.97], [3.78, 0.73, 22.96], [2.56, 2.86, 22.97], [0.1, 2.86, 22.95], [-1.14, 2.15, 20.94], [1.31, 2.16, 20.95], [2.54, 0.03, 20.94], [0.09, 0.03, 20.84]], "largest_force_eV_per_A": 0.017}, "notes_on_the_results": {"warnings": ["C has few states at its Fermi level, which its faces, strain or doping can therefore move, and it's calculated without spin–orbit coupling. On this k-mesh its slab shows a gap of 0.15 eV, within which that level is unsure, and the standard errors allow half of it."]}, "run_times": ["structure search with the learned potential PET-MAD and D3 (56 atoms): 168 s on 16 vCPUs (AMD EPYC).", "r²SCAN+rVV10 relaxation of a slab in our DFT code, 3 runs (24 to 56 atoms): 27 to 115 s each on 16 vCPUs (AMD EPYC, Intel Xeon).", "r²SCAN+rVV10 single point of a slab in our DFT code, 3 runs (24 to 56 atoms): 35 to 194 s each on 16 vCPUs (AMD EPYC, Intel Xeon)."]}